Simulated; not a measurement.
{"formula": "RuPd2Pt9", "space_group": "P4/mmm", "property": "a calculation that gave no result", "of": {"calculation": "magnetocrystalline anisotropy", "settings": {"functional": "r2SCAN", "self-consistent": false}}, "method": {"name": "magnetocrystalline anisotropy, for the crystal as relaxed in r²SCAN", "program": "dft"}, "notes": ["The remaining notes are on the crystal's structure and ground state.", "The magnetic orders were compared without spin–orbit coupling, which is strong on Ru, and can change which is lowest.", "r²SCAN can give a metal moments that are too large, or that the real one lacks, and can choose the wrong order."], "structure": {"cell": {"a": 3.923, "c": 11.784}, "sites": [["Ru", "1a", 0, 0, 0], ["Pd", "2g", 0, 0, 0.3313], ["Pt", "1c", 0.5, 0.5, 0], ["Pt", "2e", 0, 0.5, 0.5], ["Pt", "2h", 0.5, 0.5, 0.333], ["Pt", "4i", 0, 0.5, 0.1636]], "relaxed_in": "r²SCAN", "starting_structure": "a calculated one from the Alexandria database"}, "ground_state": {"method": "r²SCAN", "program": "dft", "energy_above_hull_meV_per_atom": 9, "magnetic_order": "antiferromagnetic"}, "notes_on_the_results": {"notes": ["The anisotropy is not settled, since the finest k-mesh gives K = 0.30 MJ/m³, but only to within about 0.41. Spin–orbit coupling is added to the collinear state by second variation. In r²SCAN the spin moments within atomic spheres are Ru ±1.77; Pd ±0.03; Pt2 ±0.06 and 0.00; Pt4 ±0.08 and 0.00 μB. The finest k-mesh has 4,860 points, with 197 empty bands and a smearing of 0.1 eV."]}, "run_times": {"this_calculation": ["r²SCAN single point with force-theorem magnetic anisotropy, 2 runs (24 atoms, 180 k-points, spin-polarised): 3.4 min and 12 min (1,440-point k-mesh for the non-self-consistent bands) on 16 vCPUs.", "r²SCAN single point with force-theorem magnetic anisotropy (24 atoms, 180 k-points, 4,860-point k-mesh for the non-self-consistent bands, spin-polarised): 46 min on 32 vCPUs (AMD EPYC).", "pymatgen, Ewald sums of magnetic dipoles: 1 s on 4 vCPUs (Intel Xeon).", "Together these used 29 vCPU-hours."]}}